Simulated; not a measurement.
{"material": "amorphous Mg₀.₆Sc₀.₄O₁.₂ on 4H-SiC", "family": "amorphous insulators on GaN and silicon carbide", "design": {"channel": "4H-SiC", "host": "Mg", "guest": "Sc", "share": 0.4, "nitrogen": 0}, "what": "one cell of amorphous Mg₀.₆Sc₀.₄O₁.₂", "formula": "Mg33Sc22O66", "method": "Quenched from the melt with the learned potential PET-MAD, which also gave the vibrations, and relaxed with its cell in r²SCAN (our DFT code). The gap with vibrations is from one snapshot, so its difference from the gap at rest is noisy. A gap is at Γ. It passes over one filled level for every 20 anions, and up to as many empty ones that are spread over fewer than ten atoms. The optical permittivity is from r²SCAN in VASP.", "check_against_measurements": {"summary": "Barriers for holes were compared with 18 photoemission values from three groups, mostly of simple oxides on GaN. A change of insulator within one group's values was 0.63 eV off, against 1.03 eV for predicting no change, but among the metal oxides alone it was hardly better than predicting no change. Barriers for electrons failed the same check (1.6 eV off, no better than no change), and oxynitrides, the interface's own dipole and the other properties are unchecked.", "properties": {"barrier for holes": {"bar": "missed, with an error in a change of 0.63 eV, where 0.5 was allowed and predicting no change gives 1.03", "least_change_taken_as_resolved": "0.65 eV"}}, "failed": {"barrier for electrons": "an error in a change of 1.63 eV, against a bar of 0.50 and 1.60 for predicting no change"}}, "known_limit": "Against 12 measured cases on GaN and SiC, ten of this method's conduction edges were within about 0.8 eV, as often high as low. MgO's was about 3 eV too low, and that of an oxide of Al and Ti 1.5 eV too high. So a change in the barrier for electrons between insulators was no better than predicting none.", "caveats": ["By our own rule, a cell is partly crystallised if its cations' strongest Bragg peak is over half a perfect crystal's. Glassy ones have 0.15 to 0.4 of it, and some lie between.", "The hybrid's gaps of these glasses can miss those of real films by about 2 eV either way. Silica's is 9.9 eV against a measured 8.9 (Afanas'ev and Stesmans, 2000), and MgO's barriers on GaN are 2.3 eV for holes and 0.1 for electrons, against a measured 1.2 and 2.8 (Supardan and colleagues, 2019)."], "quench_ps": 13.8, "partly_crystallised": false, "density_g_cm3": 3.253, "optical_permittivity_zz": 3.491, "gap_ev": {"r2scan": 4.101, "hse06": 5.104, "dielectric_dependent_pbe0": 6.183, "dielectric_dependent_pbe0_with_vibrations": 5.903}, "cations": {"Mg": {"anions_around": 4.727, "median_bond_angstrom": 2.034}, "Sc": {"anions_around": 5.591, "median_bond_angstrom": 2.1}}, "largest_force_left_ev_angstrom": 0.036, "structure_from_learned_potential": {"lattice_angstrom": [[11.341, 0.0, 0.0], [0.0, 11.341, 0.0], [0.0, 0.0, 11.341]], "sites_fractional": [["Mg", 0.7217, 0.5665, 0.5429], ["Mg", 0.5698, 0.411, 0.9834], ["O", 0.361, 0.8221, 0.618], ["Mg", 0.3808, 0.2207, 0.4498], ["O", 0.0818, 0.2282, 0.7067], ["O", 0.8101, 0.2768, 0.6519], ["O", 0.8928, 0.5868, 0.6122], ["Sc", 0.4556, 0.4587, 0.3375], ["Sc", 0.879, 0.7688, 0.3448], ["O", 0.8343, 0.0786, 0.1308], ["Mg", 0.5677, 0.114, 0.9563], ["O", 0.7403, 0.7265, 0.4475], ["Mg", 0.2518, 0.5981, 0.7033], ["O", 0.4035, 0.4425, 0.1543], ["O", 0.0463, 0.7986, 0.9917], ["O", 0.4341, 0.0602, 0.3525], ["Mg", 0.8452, 0.0831, 0.2995], ["Sc", 0.3893, 0.9436, 0.4923], ["O", 0.3808, 0.404, 0.4854], ["Sc", 0.2626, 0.1184, 0.9373], ["O", 0.956, 0.4101, 0.7877], ["O", 0.6497, 0.5082, 0.6884], ["O", 0.2067, 0.2231, 0.4754], ["O", 0.3051, 0.1675, 0.1136], ["Sc", 0.1577, 0.9202, 0.092], ["Sc", 0.9167, 0.2129, 0.7728], ["O", 0.4166, 0.4441, 0.9087], ["O", 0.6332, 0.1285, 0.5121], ["Mg", 0.6795, 0.3428, 0.7396], ["O", 0.119, 0.7864, 0.2188], ["O", 0.5509, 0.766, 0.1815], ["Mg", 0.2825, 0.762, 0.2757], ["Mg", 0.5421, 0.7738, 0.7069], ["Sc", 0.4892, 0.6071, 0.128], ["O", 0.7143, 0.7578, 0.7704], ["Mg", 0.8669, 0.7614, 0.6137], ["O", 0.4834, 0.2831, 0.318], ["O", 0.6794, 0.9914, 0.3091], ["Mg", 0.7356, 0.932, 0.1217], ["Mg", 0.3824, 0.3121, 0.8093], ["O", 0.8088, 0.9289, 0.5971], ["O", 0.2472, 0.8645, 0.4171], ["O", 0.0029, 0.7616, 0.4808], ["Mg", 0.4439, 0.6179, 0.8808], ["O", 0.5178, 0.3029, 0.6927], ["Mg", 0.9397, 0.0068, 0.5204], ["O", 0.2922, 0.9315, 0.9676], ["Mg", 0.5198, 0.9288, 0.2547], ["O", 0.8826, 0.2367, 0.9473], ["O", 0.7865, 0.9256, 0.948], ["O", 0.7376, 0.2472, 0.2937], ["O", 0.2126, 0.032, 0.7799], ["Sc", 0.1338, 0.3752, 0.7956], ["Mg", 0.9686, 0.5924, 0.7707], ["O", 0.3397, 0.6637, 0.0207], ["Mg", 0.3084, 0.0519, 0.2417], ["O", 0.4226, 0.1411, 0.8538], ["O", 0.8503, 0.4069, 0.134], ["O", 0.5838, 0.5915, 0.9821], ["Mg", 0.6998, 0.5864, 0.8407], ["Mg", 0.5943, 0.1516, 0.3376], ["Mg", 0.2813, 0.4459, 0.0271], ["Mg", 0.162, 0.7978, 0.558], ["O", 0.3716, 0.0958, 0.5905], ["Sc", 0.175, 0.6805, 0.9435], ["Mg", 0.4413, 0.2695, 0.1516], ["O", 0.4668, 0.8054, 0.8615], ["O", 0.425, 0.6179, 0.7061], ["Sc", 0.4438, 0.8563, 0.0342], ["O", 0.1362, 0.5594, 0.8241], ["O", 0.521, 0.8446, 0.4233], ["O", 0.0733, 0.3013, 0.2397], ["O", 0.7121, 0.4089, 0.8921], ["O", 0.9184, 0.1608, 0.4458], ["O", 0.0492, 0.417, 0.497], ["O", 0.865, 0.5999, 0.9174], ["O", 0.5394, 0.5816, 0.4878], ["O", 0.6117, 0.5301, 0.2592], ["O", 0.9598, 0.5924, 0.2937], ["Sc", 0.8698, 0.4175, 0.953], ["Mg", 0.0161, 0.4483, 0.1954], ["O", 0.2219, 0.3021, 0.9266], ["Sc", 0.8656, 0.7755, 0.9199], ["Sc", 0.0634, 0.9251, 0.7781], ["Sc", 0.4836, 0.4693, 0.6266], ["O", 0.2759, 0.4092, 0.6961], ["O", 0.0902, 0.0647, 0.005], ["Sc", 0.5341, 0.1212, 0.6802], ["Sc", 0.7416, 0.954, 0.7689], ["O", 0.6635, 0.1094, 0.8056], ["O", 0.0907, 0.9649, 0.5976], ["O", 0.3932, 0.6384, 0.3201], ["O", 0.2072, 0.6239, 0.5402], ["O", 0.5751, 0.9404, 0.6522], ["Sc", 0.3312, 0.8934, 0.7847], ["O", 0.9236, 0.9384, 0.3595], ["Sc", 0.7557, 0.4246, 0.2877], ["Sc", 0.9993, 0.6861, 0.1417], ["Mg", 0.7672, 0.2361, 0.1087], ["Mg", 0.3762, 0.6743, 0.5037], ["O", 0.7792, 0.4231, 0.4598], ["O", 0.5907, 0.2547, 0.0596], ["Sc", 0.6667, 0.9478, 0.491], ["O", 0.3447, 0.8928, 0.1841], ["Mg", 0.0521, 0.2649, 0.4043], ["O", 0.9567, 0.7792, 0.7652], ["Mg", 0.033, 0.5884, 0.4702], ["Mg", 0.9116, 0.0635, 0.9798], ["Mg", 0.093, 0.909, 0.3457], ["Mg", 0.2162, 0.3986, 0.532], ["O", 0.1064, 0.5495, 0.0724], ["O", 0.8496, 0.7821, 0.1603], ["O", 0.923, 0.0345, 0.7958], ["O", 0.56, 0.9823, 0.0753], ["O", 0.1403, 0.0303, 0.236], ["Mg", 0.7698, 0.2436, 0.4861], ["Sc", 0.189, 0.1183, 0.6207], ["O", 0.1983, 0.7797, 0.7843], ["Mg", 0.9078, 0.4136, 0.5976], ["Mg", 0.1214, 0.1758, 0.1438], ["Sc", 0.5848, 0.6943, 0.3515]]}, "structure_after_r2scan": {"lattice_angstrom": [[11.28, -0.05, -0.086], [-0.05, 11.274, -0.057], [-0.086, -0.057, 11.428]], "sites_fractional": [["Mg", 0.722, 0.5671, 0.5436], ["Mg", 0.573, 0.4108, 0.9821], ["O", 0.3603, 0.8221, 0.6198], ["Mg", 0.3821, 0.2196, 0.4513], ["O", 0.0797, 0.2287, 0.7041], ["O", 0.8082, 0.2774, 0.651], ["O", 0.8955, 0.5874, 0.611], ["Sc", 0.4529, 0.4581, 0.3382], ["Sc", 0.8804, 0.7669, 0.3392], ["O", 0.8349, 0.0799, 0.131], ["Mg", 0.5677, 0.1133, 0.9571], ["O", 0.7439, 0.725, 0.4446], ["Mg", 0.2532, 0.6042, 0.7029], ["O", 0.3984, 0.4432, 0.1573], ["O", 0.045, 0.7962, 0.9914], ["O", 0.434, 0.0581, 0.356], ["Mg", 0.8443, 0.0826, 0.2988], ["Sc", 0.3907, 0.9434, 0.4944], ["O", 0.3823, 0.402, 0.4861], ["Sc", 0.2598, 0.1195, 0.9395], ["O", 0.956, 0.4104, 0.7886], ["O", 0.6514, 0.5108, 0.6882], ["O", 0.2071, 0.2215, 0.4767], ["O", 0.3047, 0.1662, 0.1138], ["Sc", 0.1557, 0.9198, 0.093], ["Sc", 0.9156, 0.2148, 0.7731], ["O", 0.417, 0.4433, 0.9128], ["O", 0.6306, 0.1296, 0.513], ["Mg", 0.6807, 0.3466, 0.7385], ["O", 0.116, 0.7841, 0.2172], ["O", 0.5501, 0.7645, 0.1854], ["Mg", 0.2816, 0.7607, 0.2732], ["Mg", 0.5398, 0.7737, 0.7108], ["Sc", 0.4905, 0.6047, 0.1294], ["O", 0.7109, 0.7597, 0.781], ["Mg", 0.8769, 0.7622, 0.6037], ["O", 0.4812, 0.2816, 0.3169], ["O", 0.6794, 0.9915, 0.3123], ["Mg", 0.736, 0.931, 0.1186], ["Mg", 0.3832, 0.3108, 0.811], ["O", 0.8111, 0.9278, 0.5959], ["O", 0.25, 0.8592, 0.4171], ["O", 0.0069, 0.7603, 0.4766], ["Mg", 0.4445, 0.6172, 0.8841], ["O", 0.5174, 0.3034, 0.6949], ["Mg", 0.9398, 0.008, 0.5174], ["O", 0.2873, 0.9274, 0.9673], ["Mg", 0.5195, 0.9265, 0.2566], ["O", 0.8853, 0.238, 0.9471], ["O", 0.7876, 0.9287, 0.9479], ["O", 0.7372, 0.248, 0.2937], ["O", 0.2104, 0.0345, 0.7808], ["Sc", 0.1351, 0.3764, 0.7932], ["Mg", 0.9672, 0.5928, 0.7709], ["O", 0.3395, 0.664, 0.0205], ["Mg", 0.3097, 0.0528, 0.2419], ["O", 0.4211, 0.1386, 0.8562], ["O", 0.8498, 0.4065, 0.1336], ["O", 0.586, 0.5928, 0.9852], ["Mg", 0.699, 0.5869, 0.8437], ["Mg", 0.5935, 0.1514, 0.3376], ["Mg", 0.2788, 0.4488, 0.0266], ["Mg", 0.1655, 0.797, 0.5576], ["O", 0.3722, 0.0951, 0.594], ["Sc", 0.1755, 0.6853, 0.9396], ["Mg", 0.4416, 0.2716, 0.1505], ["O", 0.4649, 0.8082, 0.8629], ["O", 0.4275, 0.6181, 0.7117], ["Sc", 0.4409, 0.8552, 0.0349], ["O", 0.138, 0.5611, 0.8218], ["O", 0.5205, 0.8426, 0.4255], ["O", 0.0736, 0.3008, 0.2427], ["O", 0.7135, 0.4099, 0.8915], ["O", 0.9169, 0.1616, 0.4459], ["O", 0.0497, 0.416, 0.4972], ["O", 0.8675, 0.601, 0.919], ["O", 0.538, 0.5828, 0.4889], ["O", 0.6109, 0.5282, 0.2611], ["O", 0.9583, 0.5903, 0.2903], ["Sc", 0.873, 0.4184, 0.9544], ["Mg", 0.0175, 0.4471, 0.1947], ["O", 0.2211, 0.3016, 0.9239], ["Sc", 0.8624, 0.777, 0.9153], ["Sc", 0.0614, 0.9274, 0.7735], ["Sc", 0.4821, 0.4708, 0.6283], ["O", 0.2784, 0.409, 0.6961], ["O", 0.089, 0.0645, 0.0072], ["Sc", 0.5369, 0.122, 0.6802], ["Sc", 0.7423, 0.9532, 0.7682], ["O", 0.6639, 0.1083, 0.808], ["O", 0.0908, 0.965, 0.5955], ["O", 0.3917, 0.6375, 0.3195], ["O", 0.2096, 0.621, 0.5391], ["O", 0.5771, 0.9394, 0.6515], ["Sc", 0.3307, 0.8973, 0.7855], ["O", 0.9247, 0.9377, 0.3581], ["Sc", 0.7583, 0.4265, 0.2881], ["Sc", 0.9958, 0.6828, 0.1348], ["Mg", 0.7674, 0.2372, 0.1105], ["Mg", 0.3756, 0.6772, 0.4981], ["O", 0.7794, 0.4243, 0.4593], ["O", 0.5909, 0.2563, 0.0599], ["Sc", 0.6669, 0.9478, 0.4918], ["O", 0.3431, 0.8925, 0.1838], ["Mg", 0.0524, 0.2638, 0.4049], ["O", 0.9545, 0.7802, 0.763], ["Mg", 0.0337, 0.5865, 0.4674], ["Mg", 0.9103, 0.0653, 0.9796], ["Mg", 0.0946, 0.9067, 0.346], ["Mg", 0.2179, 0.4, 0.5326], ["O", 0.104, 0.5455, 0.0686], ["O", 0.848, 0.7806, 0.1579], ["O", 0.922, 0.0353, 0.7947], ["O", 0.5596, 0.9819, 0.0769], ["O", 0.1407, 0.0297, 0.2382], ["Mg", 0.7688, 0.2446, 0.4851], ["Sc", 0.1893, 0.1197, 0.6213], ["O", 0.1965, 0.7811, 0.7798], ["Mg", 0.9091, 0.4132, 0.5962], ["Mg", 0.12, 0.1745, 0.1467], ["Sc", 0.5854, 0.693, 0.3532]]}, "run_times": ["r²SCAN and HSE06 on the channel's crystal in our DFT code (8 atoms): 8 s on 16 vCPUs (Intel Xeon).", "melt, quench and vibrations of the glass with PET-MAD, 6 runs (121 atoms): 1,260 to 1,463 s each on 4 vCPUs (Intel Xeon).", "r²SCAN relaxation of the glass in our DFT code, 6 runs (121 atoms): 121 to 938 s each on 16 vCPUs (AMD EPYC).", "levels of the glass in our DFT code, once with HSE06 and twice with dielectric-dependent PBE0, 6 runs (121 atoms): 305 to 726 s each on 16 vCPUs (AMD EPYC, Intel Xeon).", "melt and quench of the insulator on the channel with PET-MAD, 10 runs (290 atoms): 762 to 1,792 s each on 16 vCPUs (AMD EPYC, Intel Xeon).", "r²SCAN relaxation of the stack in our DFT code, 10 runs (386 atoms): 202 to 842 s each on 16 vCPUs (AMD EPYC, Intel Xeon)."]}